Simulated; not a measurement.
{"series": "Binding of C₃H₄N₂, to give Ni(II) with n × pyrazole, at a net charge of +2", "what_changes": "the number of ligands, n", "about": "These values are gathered from the members' own records, and the series may have further members that aren't given here. A pair of members is compared in the methods that have both. The methods disagree on it if two put it in opposite orders, each by more than any stated margin, and it's otherwise too close to tell if one is within that margin. Signs are counted likewise. A percentage is null where the mean size is within the margin. Agreement between methods doesn't show that they're right.", "quantities": [{"quantity": "log₁₀ K of binding, with 12 outer waters", "methods_and_checks": ["Single points in def2-TZVPD and SMD water, with any CCSD(T) in a local approximation (DLPNO) and near its basis limit, on B3LYP-D4's structures and vibrations of the lowest forms that a learned potential proposed, at 25 °C. Any CCSD(T) has ωB97M-V's outer waters. All methods share their arrangements, which scatter by about 6 kJ/mol a solute, so small differences between members may be chance. Against 553 binding constants that were measured, or follow from measured constants, ωB97M-V's values with 12 outer waters were 2.5 powers of ten off on average (50% of their mean size), with a mean error of +1.8. The other methods' average misses were: PBE0-D3(BJ) 3.3, r²SCAN-D4 2.9, CCSD(T) 2.5 (on 131). Between like-charged cases that differ only in the ion or the ligand, the 2741 changes were off by 67% of their measured mean size, and 92% of the 1754 of a power of ten or more had the right sign. Within one oxidation state, the 2708 changes were off by 67% of their measured mean size, and 92% of the 1736 of a power of ten or more had the right sign. The check of ωB97M-V, whose marks were 2 powers of ten, 50% and 85%, was missed."], "members": [{"member": "n = 1", "note": "[Ni(H₂O)₆]²⁺ + C₃H₄N₂ ⇌ [Ni(C₃H₄N₂)(H₂O)₅]²⁺ + H₂O.", "ωB97M-V": 5.8, "PBE0-D3(BJ)": 5.3, "r²SCAN-D4": 5.4}, {"member": "n = 2", "note": "[Ni(C₃H₄N₂)(H₂O)₅]²⁺ + C₃H₄N₂ ⇌ [Ni(C₃H₄N₂)₂(H₂O)₄]²⁺ + H₂O.", "ωB97M-V": 2.6, "PBE0-D3(BJ)": 2.3, "r²SCAN-D4": 2.4}], "agreement": {"margin": 0.5, "all methods": {"on_each_member's_sign": {"agree": 2, "disagree": 0}, "on_each_pair's_order": {"agree": 1, "disagree": 0}}, "PBE0-D3(BJ) against ωB97M-V": {"on_each_member's_sign": {"agree": 2, "disagree": 0}, "on_each_pair's_order": {"agree": 1, "disagree": 0}, "mean_difference": -0.4, "mean_absolute_difference_as_percent_of_the_mean_size": 9.5, "mean_absolute_difference_in_changes_between_members_as_percent_of_their_mean_size": 6.2}, "r²SCAN-D4 against ωB97M-V": {"on_each_member's_sign": {"agree": 2, "disagree": 0}, "on_each_pair's_order": {"agree": 1, "disagree": 0}, "mean_difference": -0.3, "mean_absolute_difference_as_percent_of_the_mean_size": 7.1, "mean_absolute_difference_in_changes_between_members_as_percent_of_their_mean_size": 6.2}}}, {"quantity": "log₁₀ K of binding, with no outer waters", "methods_and_checks": ["Single points in def2-TZVPD and SMD water, with any CCSD(T) in a local approximation (DLPNO) and near its basis limit, on B3LYP-D4's structures and vibrations of the lowest forms that a learned potential proposed, at 25 °C. Each species' form was chosen by ωB97M-V, allowing for outer waters, and so needn't be its lowest without them, or in another method. Against 553 binding constants that were measured, or follow from measured constants, ωB97M-V's values with no outer waters were 9.3 powers of ten off on average (185% of their mean size), with a mean error of +9.3. The other methods' average misses were: PBE0-D3(BJ) 10.0, r²SCAN-D4 10.1, LC-ωPBE-D3(BJ) 10.4, CCSD(T) 9.1 (on 188). Between like-charged cases that differ only in the ion or the ligand, the 2741 changes were off by 121% of their measured mean size, and 93% of the 1754 of a power of ten or more had the right sign. Within one oxidation state, the 2708 changes were off by 120% of their measured mean size, and 93% of the 1736 of a power of ten or more had the right sign. The check of ωB97M-V, whose marks were 2 powers of ten, 50% and 85%, was missed."], "members": [{"member": "n = 1", "note": "[Ni(H₂O)₆]²⁺ + C₃H₄N₂ ⇌ [Ni(C₃H₄N₂)(H₂O)₅]²⁺ + H₂O.", "ωB97M-V": 3.5, "PBE0-D3(BJ)": 4.0, "r²SCAN-D4": 3.6, "LC-ωPBE-D3(BJ)": 4.7}, {"member": "n = 2", "note": "[Ni(C₃H₄N₂)(H₂O)₅]²⁺ + C₃H₄N₂ ⇌ [Ni(C₃H₄N₂)₂(H₂O)₄]²⁺ + H₂O.", "ωB97M-V": 2.4, "PBE0-D3(BJ)": 2.6, "r²SCAN-D4": 2.7, "LC-ωPBE-D3(BJ)": 3.4}], "agreement": {"margin": 0.5, "all methods": {"on_each_member's_sign": {"agree": 2, "disagree": 0}, "on_each_pair's_order": {"agree": 1, "disagree": 0}}, "PBE0-D3(BJ) against ωB97M-V": {"on_each_member's_sign": {"agree": 2, "disagree": 0}, "on_each_pair's_order": {"agree": 1, "disagree": 0}, "mean_difference": 0.35, "mean_absolute_difference_as_percent_of_the_mean_size": 11.9, "mean_absolute_difference_in_changes_between_members_as_percent_of_their_mean_size": 27.3}, "r²SCAN-D4 against ωB97M-V": {"on_each_member's_sign": {"agree": 2, "disagree": 0}, "on_each_pair's_order": {"agree": 1, "disagree": 0}, "mean_difference": 0.2, "mean_absolute_difference_as_percent_of_the_mean_size": 6.8, "mean_absolute_difference_in_changes_between_members_as_percent_of_their_mean_size": 18.2}, "LC-ωPBE-D3(BJ) against ωB97M-V": {"on_each_member's_sign": {"agree": 2, "disagree": 0}, "on_each_pair's_order": {"agree": 1, "disagree": 0}, "mean_difference": 1.1, "mean_absolute_difference_as_percent_of_the_mean_size": 37.3, "mean_absolute_difference_in_changes_between_members_as_percent_of_their_mean_size": 18.2}}}, {"quantity": "the product's shortest bond from the centre to that ligand, in Å", "methods_and_checks": ["B3LYP-D4 in C-PCM water, with no outer waters. Each species' form was chosen by ωB97M-V, allowing for outer waters, and so needn't be its lowest without them, or in another method."], "members": [{"member": "n = 1", "note": "In [Ni(C₃H₄N₂)(H₂O)₅]²⁺.", "B3LYP-D4": 2.041}, {"member": "n = 2", "note": "In [Ni(C₃H₄N₂)₂(H₂O)₄]²⁺.", "B3LYP-D4": 2.053}]}]}